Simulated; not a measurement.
{"formula": "Rh2AgZn3", "space_group": "P4/mmm", "property": "electric field gradients and quadrupole couplings", "method": {"name": "r²SCAN", "program": "dft", "known_error": "In our tests on 74 crystals, 83 quadrupole couplings of various elements lay typically 10% from the measured ones, and within 25% four times in five, though small ones can be far off."}, "notes": ["The gradients are for atoms at rest. Vzz is the tensor's principal value of largest size. A coupling is the size of eQVzz/h, for the isotope's tabulated quadrupole moment Q (Stone, IAEA, INDC(NDS)-0833, 2021). A site's number counts its element's sites in the structure's order."], "caution": "Some of these results are doubtful; see the notes after them.", "values": {"sites": {"Rh": {"Vzz_1e21_V_per_m2": 0.88, "asymmetry": 0.0}, "Ag": {"Vzz_1e21_V_per_m2": -7.28, "asymmetry": 0.0}, "Zn1": {"Vzz_1e21_V_per_m2": -0.14, "asymmetry": 0.0, "Vzz_axis": "along c (towards a neighbouring Zn)", "isotope": "67Zn", "quadrupole_coupling_size_MHz": 0.419, "highest_NQR_line_MHz": 0.126}, "Zn2": {"Vzz_1e21_V_per_m2": 2.42, "asymmetry": 0.0, "Vzz_axis": "along c (towards a neighbouring Zn)", "isotope": "67Zn", "quadrupole_coupling_size_MHz": 7.15, "highest_NQR_line_MHz": 2.14}}}, "structure": {"cell": {"a": 3.062, "c": 8.955}, "sites": [["Rh", "2g", 0, 0, 0.3356], ["Ag", "1a", 0, 0, 0], ["Zn", "1d", 0.5, 0.5, 0.5], ["Zn", "2h", 0.5, 0.5, 0.1868]], "relaxed_in": "r²SCAN", "starting_structure": "a calculated one from the Alexandria database"}, "ground_state": {"method": "r²SCAN", "program": "dft", "energy_above_hull_meV_per_atom": 20, "magnetic_order": "none"}, "notes_on_the_results": {"notes": ["At Zn1, a coarser mesh of k-points changes the gradient by 15%.", "At Rh and Ag, a coarser mesh of k-points may change the gradient by up to a quarter, or by 0.04 × 10²¹ V/m² where it is small.", "The remaining notes are on the crystal's structure and ground state.", "The crystal lies 20 meV per atom above another structure of this formula, one from Alexandria in space group Cmmm."]}, "run_times": {"this_property": ["r²SCAN single point with electric field gradients (6 atoms, 4,704 k-points): 18 s on 16 vCPUs (Intel Xeon).", "r²SCAN single point with electric field gradients (6 atoms, 2,250 k-points): 30 s on 4 vCPUs (Intel Xeon).", "Together these used 6.8 vCPU-minutes."]}}